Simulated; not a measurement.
{"formula": "Cs2SiTe2Se", "space_group": "C2/m", "property": "effective masses", "method": {"name": "r²SCAN+rVV10 without spin–orbit coupling or phonons, as the bare bands' conductivity masses, averaged over each edge's carriers at 300 K", "program": "The DFT code and BoltzTraP2 26.3.1", "known_error": "In our tests against HSE06 with spin–orbit coupling, r²SCAN's mean masses were 8% off for the electrons of 12 semiconductors and 13% off for the holes of nine, which were mostly too light."}, "notes": ["A carrier's mass is the harmonic mean over directions.", "The distance to the next band is the least at one k-point, among the states within 0.1 eV of the edge.", "Spin–orbit coupling on its heavy atoms can change the masses markedly.", "Coordinates of k are in the reciprocal axes of the conventional cell.", "The remaining notes are on the crystal's structure and ground state.", "The gap in r²SCAN+rVV10 is typically 20 to 30% too narrow, by our tests."], "values": {"electron_mass_mₑ": 1.4, "electron_masses_by_direction_mₑ": {"at 20° from the normal to the bc plane": 0.86, "along b": 1.7, "at 20° from c": 2.3}, "electron_density_of_states_mass_mₑ": 1.4, "effective_density_of_conduction_states_at_300_K_per_cm3": 4e+19, "conduction_bottom_at": "zone-boundary point k = (1, 0, −0.5)", "distance_to_the_next_conduction_band_eV": 0.46, "hole_mass_mₑ": 1.8, "hole_masses_by_direction_mₑ": {"along b": 1.1, "at 7° from the normal to the ab plane": 1.9, "at 7° from a": 6.0}, "hole_density_of_states_mass_mₑ": 3.9, "effective_density_of_valence_states_at_300_K_per_cm3": 1.9e+20, "valence_top_at": "Γ", "distance_to_the_next_valence_band_eV": 0.0}, "structure": {"cell": {"a": 14.877, "b": 7.654, "c": 10.807, "beta": 125.78}, "sites": [["Cs", "4i", 0.0831, 0, 0.3466], ["Cs", "4i", 0.2825, 0, 0.172], ["Si", "4i", 0.393, 0, 0.8271], ["Te", "4i", 0.2056, 0, 0.7655], ["Te", "4i", 0.4023, 0, 0.6078], ["Se", "4g", 0, 0.2731, 0]], "relaxed_in": "r²SCAN+rVV10", "starting_structure": "a calculated one from the Open Quantum Materials Database"}, "ground_state": {"method": "r²SCAN+rVV10", "program": "dft", "energy_above_hull_meV_per_atom": 1, "magnetic_order": "none"}, "notes_on_the_results": {"notes": ["The valence band comes within 0.02 eV of its top at the zone-boundary point k = (1, 0, −0.5) too."]}, "run_times": {"this_property": ["r²SCAN+rVV10 single point with band energies, 6 runs (12 atoms, 24 k-points): from 9 s (bands at 25 k-points) to 41 s (bands at 255 k-points) on 16 vCPUs, summing to 2.5 min.", "r²SCAN+rVV10 single point with band energies (12 atoms, 24 k-points, bands at 1 k-point): 14 s on 4 vCPUs (Intel Xeon).", "BoltzTraP2, band interpolation and Boltzmann transport (12 atoms, 7 bands, 519 irreducible k-points): 15 s on 4 vCPUs (AMD EPYC).", "Together these used 41 vCPU-minutes."]}}